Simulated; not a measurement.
{"formula": "Cs3Sb2I9", "space_group": "P-3m1", "property": "relaxed structure and ground state", "method": {"name": "r²SCAN+rVV10", "program": "dft", "spin_orbit_shift_from": {"band gap": "r²SCAN+rVV10+SOC", "formation energy": "r²SCAN+rVV10+SOC"}, "in_general": "The crystal is relaxed with density functional theory in a plane-wave PAW code, using r²SCAN+rVV10, with spin. That is r²SCAN, a meta-GGA functional, with the nonlocal rVV10 term for dispersion forces. DFT starts from a learned potential's guess (PET-MAD or PET-OMat) where that lies near the starting structure, and from the starting structure too where the guess goes far. A few collinear magnetic orders are tried wherever a moment survives, and the relaxation keeps the starting symmetry unless such an order lowers it. All this is at 0 K, for perfectly ordered crystals, without zero-point energy, spin–orbit coupling or a Hubbard U."}, "structure": {"cell": {"a": 8.39, "c": 10.364}, "sites": [["Cs", "1a", 0, 0, 0], ["Cs", "2d", "1/3", "2/3", 0.3294], ["Sb", "2d", "1/3", "2/3", 0.8105], ["I", "3e", 0.5, 0, 0], ["I", "6i", 0.1656, 0.8344, 0.6614]], "relaxed_in": "r²SCAN+rVV10", "starting_structure": "a measured one from the Crystallography Open Database", "before_relaxation": {"space_group": "P-3m1", "cell": {"a": 8.435, "c": 10.39}, "sites": [["Cs", "1a", 0, 0, 0], ["Cs", "2d", "1/3", "2/3", 0.3257], ["Sb", "2d", "1/3", "2/3", 0.8096], ["I", "3e", 0.5, 0, 0], ["I", "6i", 0.1677, 0.8323, 0.6608]]}}, "values": {"volume_Å3_per_atom": 45.13, "density_g_per_cm3": 4.69, "formation_energy_eV_per_atom": -1.031, "cohesive_energy_eV_per_atom": 2.53, "band_gap_eV": 1.53, "least_direct_gap_eV": 1.57, "formation_energy_with_spin_orbit_eV_per_atom": -1.016, "band_gap_with_spin_orbit_eV": 1.4, "magnetic_order": "none"}, "measured": ["Measured at an unlisted temperature: a = 8.435 Å and c = 10.390 Å (Zhurnal Strukturnoi Khimii 40, 705, 1999; COD 1520793). The relaxed volume is 1.3% smaller. In the measured cell, the relaxed fractional coordinates put every atom within 0.04 Å of its measured place."], "notes_on_the_results": {"notes": ["Relaxed Cs₃Sb₂I₉: space group P-3m1, 14 atoms in the primitive cell, 45.13 Å³ per atom, 4.69 g/cm³", "Neighbours: Cs1 has 12 I (6 at 4.20 and 6 at 4.25 Å) [CsI₁₂ cuboctahedron]. Cs2 has 12 I (3 at 4.19, 6 at 4.20 and 3 at 4.22 Å) [CsI₁₂ cuboctahedron]. Sb has 6 I (3 at 2.89 and 3 at 3.12 Å) [SbI₆ octahedron, angles 85 to 94°]. I1 has 2 Sb at 3.12 Å (180° apart) and 4 Cs (2 at 4.19 and 2 at 4.20 Å). I2 has 1 Sb at 2.89 Å and 4 Cs (2 at 4.20, 1 at 4.22 and 1 at 4.25 Å).", "Formation energy: −1.031 eV per atom, from bcc Cs (space group Im-3m), rhombohedral Sb (space group R-3m) and solid I₂ (space group Cmce).", "Magnetism: no moments survive from a start with parallel spins.", "Band gap (r²SCAN+rVV10): 1.53 eV, indirect, from a point near k = (0.13, 0.07, 0) to Γ. At their nearest, the two edges' k-points lie 0.15 Å⁻¹ apart. The least direct gap is 1.57 eV, at Γ. Here k is in the reciprocal axes of the conventional cell.", "Band gap in r²SCAN+rVV10, with spin–orbit coupling: 1.40 eV, against 1.53 eV without it. With it the least direct gap is 1.42 eV.", "In r²SCAN+rVV10 the coupling raises the formation energy by 0.015 eV per atom, to −1.016."]}, "run_times": {"this_calculation": ["r²SCAN+rVV10 single point, 2 runs (14 atoms, 18 k-points): 7 s and 14 s (spin-polarised) on 4 vCPUs (AMD EPYC 9R45).", "r²SCAN+rVV10 relaxation (14 atoms, 18 k-points, 6 steps): 22 s on 4 vCPUs (Intel Xeon 6975P-C).", "r²SCAN+rVV10 relaxation (14 atoms, 100 k-points, 2 steps): 13 s on 16 vCPUs (Intel Xeon).", "r²SCAN+rVV10 single point with band energies, 2 runs (14 atoms, 18 k-points): 14 s (bands at 23 k-points) and 46 s (bands at 35 k-points) on 4 vCPUs.", "r²SCAN+rVV10 single point with band energies (14 atoms, 18 k-points, bands at 21 k-points): 6 s on 16 vCPUs (AMD EPYC).", "r²SCAN+rVV10+SOC single point with band energies (14 atoms, 18 k-points, bands at 10 k-points): 3 s on one H100 GPU.", "r²SCAN+rVV10+SOC single point with band energies (14 atoms, 18 k-points, with a search for the band edges over many further k-points): 28 s on 16 vCPUs (Intel Xeon).", "Together these used 19 vCPU-minutes and 3 s of an H100."]}}